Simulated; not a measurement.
{"formula": "TiV2Sn", "space_group": "P4_2/mmc", "property": "orbital make-up of the electronic states", "method": {"name": "r²SCAN, with Löwdin's projections of the states", "program": "our DFT code", "known_error": "In our tests on 61 crystals, our DFT code and VASP agreed within 0.05 eV on a centre and 1 point on a share nine times in ten, but another choice of orbitals often changes a share by 10 to 60% of itself, and typically moves a centre by 0.1 eV, or by 0.3 for an early metal's d and 0.7 for a metal's p."}, "notes": ["Our DFT code projects the states on free atoms' orbitals, made orthogonal by Löwdin's method, and our own script averages over energy, so counts and shares are approximate.", "A shell's centre is the mean energy of the middle 80% of its filled states, over all its element's atoms, and its marks are the means around their 10% and 90% points. Its count includes its share of the bonds, so a formally empty shell has one too.", "Energies are from the Fermi level, and states are counted down to −17 eV. A shell may have gaps between its marks, so its centre is a mean and needn't be a level. Weight in a distant band can pull a mark far out, and the centre too.", "Densities of states are of both spins, and are converged to about 5%, except beside narrow peaks and in dips. Those at the Fermi level are averaged over about 0.1 eV, so beside a steep edge they take in its tail.", "The rest of the states lies in shells that aren't named, such as most elements' outer s, or in no orbital, as between the atoms. Most metals' empty p shells aren't projected on, so their neighbours' counts and shares take in part of that weight.", "These states are calculated without spin–orbit coupling, which would split Sn 5p.", "The remaining notes are on the crystal's structure and ground state.", "r²SCAN can give a metal moments that are too large, or that the real one lacks, and can choose the wrong order.", "r²SCAN's large moments on V made several metals' volumes over 5% too large in our tests."], "caution": "The crystal's structure or ground state is in some doubt; see the notes after the results.", "structure": {"cell": {"a": 5.107, "c": 5.141}, "sites": [["Ti", "2e", 0, 0, 0.25], ["V", "4k", 0.2436, 0.5, 0.5], ["Sn", "2c", 0, 0.5, 0]], "relaxed_in": "r²SCAN", "starting_structure": "a calculated one from the Open Quantum Materials Database"}, "values": {"filled_shells": {"Ti 3d": {"electrons_per_atom": 3.0, "centre_eV": -1.48, "lower_mark_eV": -3.8, "upper_mark_eV": -0.2}, "V 3d": {"electrons_per_atom": 3.9, "centre_eV": -1.54, "lower_mark_eV": -3.3, "upper_mark_eV": -0.5}, "Sn 5s": {"electrons_per_atom": 1.3, "centre_eV": -8.56, "lower_mark_eV": -9.4, "upper_mark_eV": -6.1}, "Sn 5p": {"electrons_per_atom": 3.3, "centre_eV": -3.37, "lower_mark_eV": -5.0, "upper_mark_eV": -1.5}}, "states_at_the_fermi_level_per_eV_per_atom": 0.66, "mean_states_per_eV_per_atom_in_ranges_from_the_fermi_level": {"−1.5 to 0 eV": 1.06, "−0.3 to 0 eV": 0.76, "0 to 0.3 eV": 0.77, "0 to 1.5 eV": 0.91}, "shares_at_the_fermi_level_percent": {"V 3d": 47, "Ti 3d": 39, "Sn 5p": 5, "the rest": 9}, "states_at_the_fermi_level_per_eV_per_atom_of_its_element": {"Ti 3d": 1.03, "V 3d": 0.62, "Sn 5s": 0.011, "Sn 5p": 0.13}}, "ground_state": {"method": "r²SCAN", "program": "our DFT code", "energy_above_hull_meV_per_atom": 118, "magnetic_order": "antiferromagnetic"}, "notes_on_the_results": {"notes": ["Within 1.5 eV of the Fermi level the density of states, per eV and atom and averaged over about 0.1 eV, is highest (1.63) at the lower end of that range. Within 1.5 eV of the Fermi level it is lowest (0.60) at −0.50 eV.", "The remaining notes are on the crystal's structure and ground state.", "The crystal lies 118 meV per atom above another structure of this formula, one from our own calculations in space group Fm-3m.", "In its magnetic order, a distortion strains the crystal by up to 1.6% and shifts atoms by up to 0.08 Å, which is averaged out in the structure that is given."]}, "run_times": {"this_property": ["Our DFT code, r²SCAN single point with density of states (8 atoms, 7×7×7 k-mesh, 13×13×13 k-mesh for the density of states, spin-polarised): 2.7 min on 16 vCPUs (Intel Xeon)."]}}